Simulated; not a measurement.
{"formula": "Ba3GaAs3", "space_group": "Pnma", "property": "orbital make-up of the electronic states", "method": {"name": "r²SCAN+rVV10, with Löwdin's projections of the states", "program": "our DFT code", "known_error": "In our tests on 61 crystals, our DFT code and VASP agreed within 0.05 eV on a centre and 1 point on a share nine times in ten, but another choice of orbitals often changes a share by 10 to 60% of itself, and typically moves a centre by 0.1 eV, or by 0.3 for an early metal's d and 0.7 for a metal's p."}, "notes": ["Our DFT code projects the states on free atoms' orbitals, made orthogonal by Löwdin's method, and our own script averages over energy, so counts and shares are approximate.", "A shell's centre is the mean energy of the middle 80% of its filled states, over all its element's atoms, and its marks are the means around their 10% and 90% points. Its count includes its share of the bonds, so a formally empty shell has one too.", "Energies are from the valence-band top, and states are counted down to −17 eV. A shell may have gaps between its marks, so its centre is a mean and needn't be a level. Weight in a distant band can pull a mark far out, and the centre too.", "The shares of the highest filled and the lowest empty state are means over any states that are degenerate with them. Those within 0.3 eV can differ, since a flatter band nearby can outweigh that state.", "The rest of the states lies in shells that aren't named, such as most elements' outer s, or in no orbital, as between the atoms. Most metals' empty p shells aren't projected on, so their neighbours' counts and shares take in part of that weight.", "The empty d shell of Ba is projected on for the shares, and not for the counts.", "The d shell of Ba is wide enough to take in part of the neighbours' states, so its weight in the filled states can be too high.", "These states are calculated without spin–orbit coupling, which would split Ba 5p."], "caution": "The crystal's structure or ground state is in some doubt; see the notes after the results.", "structure": {"cell": {"a": 13.37, "b": 19.954, "c": 6.804}, "sites": [["Ba", "4c", 0.0207, 0.25, 0.1626], ["Ba", "4c", 0.2314, 0.25, 0.6863], ["Ba", "8d", 0.0106, 0.0754, 0.7747], ["Ba", "8d", 0.2342, 0.0749, 0.3126], ["Ga", "8d", 0.1275, 0.6649, 0.5174], ["As", "4c", 0.2714, 0.25, 0.2074], ["As", "4c", 0.4769, 0.25, 0.8259], ["As", "8d", 0.0171, 0.5912, 0.7257], ["As", "8d", 0.2401, 0.5922, 0.3091]], "relaxed_in": "r²SCAN+rVV10", "starting_structure": "a measured one from the Crystallography Open Database"}, "values": {"filled_shells": {"Ba 5p": {"electrons_per_atom": 6.0, "centre_eV": -13.19, "lower_mark_eV": -13.5, "upper_mark_eV": -12.5}, "Ga 4s": {"electrons_per_atom": 1.1, "centre_eV": -6.72, "lower_mark_eV": -11.6, "upper_mark_eV": -4.8}, "Ga 4p": {"electrons_per_atom": 2.1, "centre_eV": null, "lower_mark_eV": null, "upper_mark_eV": -1.6}, "As 4s": {"electrons_per_atom": 1.7, "centre_eV": -9.56, "lower_mark_eV": -11.4, "upper_mark_eV": -6.9}, "As 4p": {"electrons_per_atom": 4.5, "centre_eV": -1.35, "lower_mark_eV": -3.8, "upper_mark_eV": -0.3}}, "shares_within_0.3_eV_of_the_valence_band_top_percent": {"As 4p": 82, "Ba 5d": 12, "the rest": 4}, "shares_within_0.3_eV_of_the_conduction_band_bottom_percent": {"Ba 5d": 67, "As 4p": 17, "Ga 4s": 6, "Ga 4p": 2, "As 4s": 1, "the rest": 7}, "shares_of_the_highest_filled_state_percent": {"As 4p": 88, "Ba 5d": 7, "the rest": 4}, "shares_of_the_lowest_empty_state_percent": {"Ba 5d": 65, "As 4p": 19, "Ga 4s": 5, "Ga 4p": 3, "the rest": 8}}, "ground_state": {"method": "r²SCAN+rVV10", "program": "our DFT code", "energy_above_hull_meV_per_atom": 0, "magnetic_order": "none"}, "notes_on_the_results": {"notes": ["Part of Ga 4p lies far down, among the s bands, which pull its lower mark down to −11.5 eV, and can pull its centre too, which comes out at −4.69 eV, so neither is given as a value.", "The highest energy at which Ba 5p holds most of the states is −12.93 eV, and the next band begins 1.80 eV above that.", "The remaining notes are on the crystal's structure and ground state.", "At its size, the gap in r²SCAN+rVV10 is typically 20 to 40% too narrow, by our tests, and can be under half the real one."]}, "run_times": {"this_property": ["Our DFT code, r²SCAN+rVV10 single point with density of states, 2 runs (56 atoms, 45 k-points, 120-point k-mesh for the density of states): 11 min each on 16 vCPUs (AMD EPYC).", "Of these, the runs added for the analysis of the shells (methods run: r²SCAN+rVV10) used 3.0 vCPU-hours.", "Of these, the runs added for the analysis of the band edges (methods run: r²SCAN+rVV10) used 2.9 vCPU-hours.", "A calculation may also rest on runs that weren't added for it."]}}